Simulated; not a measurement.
{"formula": "Gd3GaO6", "space_group": "Cmc2_1", "property": "core-level shift in X-ray photoemission", "of": {"line": "O 1s", "reference": "IrO₂, in space group 136"}, "method": {"name": "r²SCAN without spin–orbit coupling, with a core electron taken out of one atom in a supercell of 40 atoms, and the valence electrons relaxed (ΔSCF). Our own script subtracts the reference crystal's result", "program": "VASP 6.6.1, with our DFT code and pydefect 0.10.1 for a charged supercell's images", "known_error": "Our only tests on magnets were ten lines of Fe, Co, Ni, NiO, Co₃Sn₂S₂, CuBi₂O₄ and VN (to which r²SCAN gives moments), of which divalent Cu's lay 1.5 eV below the measured one, and the others from 0.7 below to 0.4 above, while in ionic oxides without moments most lines were about 1 eV too high."}, "notes": ["The spins were started in the crystal's antiferromagnetic order. The reference, IrO₂, is calculated with no moments allowed, so any shift includes what the moments themselves do.", "The hole leaves the supercell charged. The screening part includes a correction of +0.56 eV for its periodic images, with the electrons' permittivity of 4.5 to 4.6 that our DFT code gives in PBEsol.", "Counted from the valence band's top, as the known error's measurements of such crystals are too, a shift tells as much of that top as of the atom's charge. Counted from the Fermi level, as most spectra are, the line would lie higher by up to that top's real distance from the conduction band. The top is r²SCAN's, whose error differs between kinds of state, so a small shift between two crystals with unlike tops may be the functional's.", "The f states of Gd are treated as ordinary bands, without spin–orbit coupling or a correction for their correlation. If they lie at the valence band's top, the energy, which is counted from there, is less sure than usual.", "The sites of O are numbered as the structure lists them, and a value without a site is the mean over its atoms.", "A positive shift is a higher binding energy than the reference's. The initial-state part is from the level's depth in the ground state, and the screening part is positive where the hole is screened less well than in the reference. Satellites, vibrations and surfaces are left out.", "The level's depth is from the crystal's own cell, and the screening part from two runs of the supercell with the same settings, with the hole and without. There the hole's atom is a species of its own, and the others may have softer PAW files.", "The reference was calculated at its measured structure.", "The remaining notes are on the crystal's structure and ground state.", "The gap in r²SCAN is typically 20 to 30% too narrow, by our tests.", "r²SCAN can choose the wrong magnetic order, or give one to a crystal that really has none."], "caution": "The crystal's structure or ground state is in some doubt; see the notes after the results.", "structure": {"cell": {"a": 8.985, "b": 11.263, "c": 5.477}, "sites": [["Gd", "4a", 0, 0.1032, 0], ["Gd", "8b", 0.193, 0.3944, 0.0452], ["Ga", "4a", 0, 0.3074, 0.5777], ["O", "4a", 0, 0.2845, 0.2456], ["O", "4a", 0, 0.4595, 0.7143], ["O", "8b", 0.1562, 0.2375, 0.7508], ["O", "8b", 0.16, 0.0152, 0.2741]], "relaxed_in": "r²SCAN", "starting_structure": "a measured one from the Crystallography Open Database"}, "values": {"binding_energy_from_the_valence_band_top_eV": 527.83, "binding_energy_shift_eV": -2.17, "initial_state_part_eV": -3.69, "screening_part_eV": 1.52, "binding_energy_from_the_valence_band_top_by_site_eV": {"O1": 528.23, "O2": 527.97, "O3": 527.92, "O4": 527.46}, "binding_energy_shift_by_site_eV": {"O1": -1.77, "O2": -2.03, "O3": -2.08, "O4": -2.54}, "initial_state_part_by_site_eV": {"O1": -3.34, "O2": -3.46, "O3": -3.64, "O4": -4.03}, "screening_part_by_site_eV": {"O1": 1.57, "O2": 1.43, "O3": 1.56, "O4": 1.5}, "counted_from": "the valence band's top", "reference_counted_from": "the Fermi level"}, "ground_state": {"method": "r²SCAN", "program": "our DFT code", "energy_above_hull_meV_per_atom": 0, "magnetic_order": "antiferromagnetic", "kind_of_order_is_decided_in_this_method": false}, "notes_on_the_results": {"notes": ["The remaining notes are on the crystal's structure and ground state.", "The magnetic order is undecided, since the lowest states are too close to rank with confidence."]}, "run_times": {"this_property": ["Our DFT code, PBEsol DFPT permittivity and Born charges with their ground state (20 atoms, 48 k-points, further k-points of its own for the field's response, spin-polarised): 65 s on 16 vCPUs (AMD EPYC).", "pydefect, image-charge correction: 2 s on 4 vCPUs (AMD EPYC).", "Its runs, timed or not, include those on its reference."]}}